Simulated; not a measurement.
{"formula": "HgCd2S3", "space_group": "Cmc2_1", "property": "point defect", "of": {"defect": "S on Hg's site"}, "method": {"name": "DD-RSH-CAM supercell at one k-point, with the atoms held where r²SCAN+rVV10 left them after a search in PBEsol, and corrected for its size", "program": "VASP 6.6.1, with our DFT code for the band gap and the permittivities, and pydefect 0.10.1 for the correction"}, "notes": ["Charges from +4 to −2 were calculated, in a supercell of 48 atoms whose images lie 9.9 Å apart. There, at one mean-value k-point, away from Γ, VASP relaxed 27 defect structures with PBEsol, and then, with r²SCAN+rVV10, the best at each charge that the defect held. A relaxation stops, often at its first step in the second functional, once it is predicted to gain under 4 meV more in the first or 8 meV in the second, and that gain is counted. One that runs out of steps may have up to 50 meV left. The size correction (after Kumagai and Oba) uses a static permittivity of 11.0 to 12.2 by axis.", "Only the nearest neighbours are listed, so longer bonds may be left out.", "The remaining notes are on the crystal's structure and ground state.", "Without spin–orbit coupling, a narrow gap in r²SCAN+rVV10 of a compound of Sb, Te, Hg or Tl can be too wide as well as too narrow."], "caution": "Some of these results are doubtful; see the notes after them.", "structure": {"cell": {"a": 12.447, "b": 7.189, "c": 6.767}, "sites": [["Hg", "4a", 0, 0.1678, 0], ["Cd", "8b", 0.1669, 0.3331, 0.4997], ["S", "4a", 0, 0.1683, 0.6216], ["S", "8b", 0.1679, 0.3351, 0.125]], "relaxed_in": "r²SCAN+rVV10", "starting_structure": "a calculated one from the Alexandria database"}, "values": {"host_band_gap_eV": 2.06, "stable_charges": [2, 1, 0, -1, -2], "transition_levels": [{"charges": "+2/+1", "above_valence_band_eV": 0.29, "below_conduction_band_eV": 1.77}, {"charges": "+1/0", "above_valence_band_eV": 1.09, "below_conduction_band_eV": 0.97}, {"charges": "0/-1", "above_valence_band_eV": 1.86, "below_conduction_band_eV": 0.2}, {"charges": "-1/-2", "above_valence_band_eV": 1.95, "below_conduction_band_eV": 0.11}]}, "ground_state": {"method": "r²SCAN+rVV10", "program": "our DFT code", "energy_above_hull_meV_per_atom": 17, "magnetic_order": "none"}, "notes_on_the_results": {"notes": ["VASP then ran DD-RSH-CAM on five of the defect's structures and on the perfect cell, with the atoms held. Those are the states that were stable in r²SCAN or might become so, and the hybrid hasn't tested any other charge. The valence-band top is the perfect cell's highest level, moved by r²SCAN's step from its k-point to the true top, and the gap of 2.1 eV is DD-RSH-CAM's by our DFT code. These values leave out spin–orbit coupling, which narrows the ground state's gap by 0.02 eV. DD-RSH-CAM's share of exact exchange falls from 100% at short range to 16% at long range, which is the inverse of the crystal's electronic permittivity, and is half way between at 0.4 Å.", "As the Fermi level rises through the gap, the defect's charge goes from +2 to +1, then 0, then −1, then −2. (+2/+1) lies 0.29 eV above the valence-band top and 1.77 eV below the conduction-band bottom. (+1/0) lies 1.09 eV above the valence-band top and 0.97 eV below the conduction-band bottom. (0/−1) lies 1.86 eV above the valence-band top and 0.20 eV below the conduction-band bottom. (−1/−2) lies 1.95 eV above the valence-band top and 0.11 eV below the conduction-band bottom.", "Counting from the valence-band top, the study from r²SCAN+rVV10's energies, in HSE06's gap of 1.6 eV, has (+2/+1) at 0.15 eV; (+1/0) at 0.65 eV; (0/−2) at 1.46 eV. That puts (+2/+1) 1.46 eV, (+1/0) 0.96 eV and (0/−2) 0.15 eV below HSE06's conduction-band bottom.", "At a charge of +2, it has 4 S at 2.01 to 2.72 Å, where Hg had 4 S at 2.56 Å, and lies 0.3 Å off the site. At a charge of +1, with one unpaired electron and 62% of the atoms' spin on two S, it has 2 S at 2.03 to 2.12 Å, where Hg had 4 S at 2.56 Å (of which 2 S are now 2.92 Å away), and lies 0.6 Å off the site. At a charge of 0, it has 3 S at 2.15 to 2.49 Å, where Hg had 4 S at 2.56 Å (of which 1 S is now 3.31 Å away), and lies 0.9 Å off the site. At a charge of −1, with one unpaired electron and 63% of the atoms' spin on one S, it has 1 S at 2.06 Å, where Hg had 4 S at 2.56 Å (of which 3 S are now 2.82 to 3.35 Å away), and lies 1.2 Å off the site. At a charge of −2, it has 1 S at 2.17 Å and 1 Cd at 2.55 Å, where Hg had 4 S at 2.56 Å (of which 3 S are now 2.97 to 3.69 Å away), and lies 1.9 Å off the site, and one S atom has moved 1.3 Å away from the defect's site.", "At a charge of +2, DD-RSH-CAM leaves a force of 0.8 eV/Å, net of any in the perfect cell, on an atom, so that state might gain up to some tenths of an eV by relaxing.", "That near the valence-band top, and at so high a charge, (+2/+1) may not lie in the gap at all, given the error of the correction for the cell's size. That near the conduction-band bottom, and at so high a charge, (−1/−2) may not lie in the gap at all, given the error of the correction for the cell's size.", "The charge −1 is stable by only 0.04 eV, which is within this method's error, so it may not be stable at all."], "on_the_method": {"known_error": "This sort of defect wasn't checked systematically, but donors' levels deeper than 0.1 eV were 0.4 eV from measured ones on average, and anion vacancies' 0.2 eV."}}, "run_times": {"this_property": ["Our DFT code, r²SCAN DFPT permittivity and Born charges with their ground state (12 atoms, 96 k-points, 336-point k-mesh for the density and further k-points of its own for the field's response): 2.5 min on 16 vCPUs (AMD EPYC).", "Our DFT code, RPA@r²SCAN dielectric matrix at one q-point with its ground state (12 atoms, 4 k-points, 1,263 empty bands, 150 eV screening cutoff): 70 s on 16 vCPUs (Intel Xeon).", "Our DFT code, DD-RSH-CAM single point (12 atoms, 64 k-points): 2.5 min on 16 vCPUs (Intel Xeon).", "Our DFT code, r²SCAN single point, 2 runs (12 atoms): 9 s (36 k-points) and 24 s (128 k-points) on 4 vCPUs (AMD EPYC).", "Our DFT code, r²SCAN single point with band energies, 2 runs (12 atoms, 36 k-points): 11 s (bands at 4 k-points) and 29 s (bands at 55 k-points) on 4 vCPUs (AMD EPYC).", "Our DFT code, HSE06 single point (12 atoms, 64 k-points): 2.5 min on 16 vCPUs (Intel Xeon).", "Our DFT code, r²SCAN single point with band energies (12 atoms, 64 k-points, bands at 4 k-points): 25 s on 4 vCPUs (Intel Xeon).", "Our DFT code, r²SCAN DFPT Γ-point phonons, permittivity and Born charges with their ground state (12 atoms, 96 k-points, 336-point k-mesh for the density and further k-points of its own for the field's response): 4.8 min on 16 vCPUs (Intel Xeon).", "pydefect, finite-size charge corrections, 29 runs: 2 to 3 s each on 4 vCPUs, summing to 63 s.", "Its runs, timed or not, include those on the perfect crystal, and the semilocal search for the defect's structures."]}}